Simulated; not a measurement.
{"material": "Cmcm TiSi₂(021) on P6₃/mcm Hf₅Ge₃(10-10)", "family": "joints between two conductors", "design": {"substrate": "Hf5Ge3", "film": "TiSi2 Cmcm", "fit": 1}, "method": "One abrupt interface between two stoichiometric slabs in vacuum, at 0 K, with the film strained to the substrate. Indices are on the axes of each space group's standard setting. Each crystal was relaxed beforehand in r²SCAN+rVV10 in VASP. The learned potential PET-MAD ranked its faces and endings, and with D3 chose the arrangement, and but for magnetic metals and some other magnets set the film's thinning and inner displacements and each slab's far face, which DFT holds as they are. r²SCAN+rVV10 in our DFT code (PAW, 480 eV, dipole correction) relaxed up to 6 Å on each side of the interface, and the same atoms of each slab alone, for up to three pairs of endings. The values are those of the pair with the highest work of separation less the cost of its two cuts, which is the potential's less what the bare slabs gain in DFT.", "check_against_measurements": {"summary": "The works were compared with published values for 30 pairs. The 6 pairs of solid elements, whose values rest on estimated surface energies, were 0.27 J/m² off (root mean square), but the 24 of a metal on a carbide, nitride or boride, mostly measured as liquid drops and then raised by 28% (the median by which the solid metals' calculated surface energies exceed their liquids' measured surface tensions), were 1.3 J/m² too high on average, and their differences hardly beat predicting none (1.15 against 1.26 J/m²). The work functions of 41 faces, nearly all of elements, were 0.31 eV off, and 0.11 eV too low on average. Works between other compounds, and the distance, are unchecked. About a fifth of the library was added after this comparison: most of its magnets, ordered alloys and semimetals, every crystal of over 24 atoms, and those with Pr, Nd or a noble gas.", "properties": {"work of separation": {"bar": "missed, with an error in a change of 1.18 J/m², against a bar of 0.45 and 1.44 for predicting no change", "least_change_taken_as_resolved": "1.45 J/m²"}, "contact potential": {"bar": "missed, with an error in a change of 0.41 eV, against a bar of 0.30 and 0.82 for predicting no change", "least_change_taken_as_resolved": "0.45 eV"}}}, "warnings": ["Nothing tests how far the two crystals would react in time, or whether this interface could be grown. Other faces, endings or oxygen contents can give very different values."], "caution": "Some of these results are doubtful; see the notes after them.", "substrate": {"formula": "Hf5Ge3", "space_group": "P6_3/mcm", "lattice_lengths_A": [7.929, 7.929, 5.502], "face": "(10-10)", "cells_in_the_ending": 1, "outer_planes_before_relaxing": "Hf₂, Hf₂ at 0.6 Å, Ge₂ at 0.9 Å, Ge₂ at 2.5 Å", "on_the_relaxed_bare_face": "each element's outermost atom lies at a depth of 0.0 Å for Hf and 0.2 Å for Ge", "bare_work_function_eV": 3.79}, "film": {"formula": "TiSi2", "space_group": "Cmcm", "lattice_lengths_A": [3.522, 13.501, 3.563], "face": "(021)", "cells_in_the_ending": 1, "outer_planes_before_relaxing": "Si, Si at 0.4 Å, Ti₂ at 1.2 Å, Si at 1.9 Å", "on_the_relaxed_bare_face": "each element's outermost atom lies at a depth of 0.0 Å for Si and 1.1 Å for Ti", "note": "The lattice lengths are the unstrained crystal's, and the bare levels the strained film's.", "bare_work_function_eV": 5.03}, "fit": "3 cells of TiSi₂(021) on 2 of Hf₅Ge₃(10-10), with [3-12] along [1-213], in 87.2 Å² and 136 atoms; the film is strained by +4.1% and +3.9% in the plane and −1.6% along its normal", "values": {"work_of_separation_J_per_m2": 3.59, "shortest_distance_across_A": 2.51, "contact_potential_eV": 1.24}, "standard_errors": {}, "definitions": {"work_of_separation_J_per_m2": "The energy to part the interface into two relaxed slabs, with the film still strained.", "shortest_distance_across_A": "The shortest distance between an atom of the substrate and one of the film.", "contact_potential_eV": "The film's work function less the substrate's, on the bare faces that join."}, "search": ["the learned potential PET-MAD, with D3's dispersion, relaxed 30 placings of 3 pairs of endings, and has a work of separation of 3.87 J/m² for this one", "Hf₅Ge₃ ends, before relaxing and in one cell of its face, in Hf₂, Hf₂ at 0.6 Å, Ge₂ at 0.9 Å, Ge₂ at 2.5 Å", "TiSi₂ ends, before relaxing and in one cell of its face, in Si, Si at 0.4 Å, Ti₂ at 1.2 Å, Si at 1.9 Å"], "other_endings": ["in the same DFT with Hf₅Ge₃ ending in Hf₂Ge₂, Hf₂ at 1.7 Å, Hf₂ at 2.3 Å, Ge₂ at 2.7 Å, which ranks 0.61 J/m² behind: contact potential +1.25 eV and work of separation 2.99 J/m², with a bare work function of 3.78 eV for Hf₅Ge₃ and Si–Ge nearest across (its joined cell's furthest atom, of Si, moved 1.63 Å; less sure, for a rearranged joined cell)", "in the same DFT with Hf₅Ge₃ ending in Ge₂, Hf₂ at 0.4 Å, Hf₂ at 0.9 Å, Hf₂Ge₂ at 2.7 Å, which ranks 0.61 J/m² behind: contact potential +0.58 eV and work of separation 2.89 J/m², with a bare work function of 4.45 eV for Hf₅Ge₃ and Si–Ge nearest across (its joined cell's furthest atom, of Si, moved 0.64 Å)"], "bonding": "shortest distance across 2.51 Å (Si–Hf, the film's atom first); contacts within 1.17 times their covalent radii and 0.7 Å of both atoms' shortest: Si–Hf 19.5 per nm² at 2.51–3.21 Å, Si–Ge 3.4 per nm² at 2.59–2.60 Å, Ti–Hf 9.2 per nm² at 3.03–3.34 Å", "structure": {"cell_A": [[5.502, 7.929, 0.0], [-5.502, 7.929, 0.0], [0.0, 0.0, 38.4]], "symbols": "Hf Hf Ge Ge Hf Hf Hf Hf Ge Ge Ge Ge Hf Hf Hf Hf Hf Hf Ge Ge Hf Hf Hf Hf Ge Ge Ge Ge Hf Hf Hf Hf Hf Hf Ge Ge Hf Hf Hf Hf Ge Ge Ge Ge Hf Hf Hf Hf Hf Hf Ge Ge Hf Hf Hf Hf Ge Ge Ge Ge Hf Hf Hf Hf Si Si Ti Ti Si Si Si Si Ti Ti Si Si Si Si Ti Ti Si Si Si Si Ti Ti Si Si Si Si Ti Ti Si Si Si Si Ti Ti Si Si Si Si Ti Ti Si Si Si Si Ti Ti Si Si Si Si Ti Ti Si Si Si Si Ti Ti Si Si Si Si Ti Ti Si Si Si Si Ti Ti Si Si", "substrate_atoms": 64, "positions_from_the_learned_potential_A": [[4.12, 6.08, 6.81], [-4.13, 9.77, 6.81], [-1.37, 8.86, 6.72], [1.37, 7.0, 6.71], [-1.38, 10.91, 8.41], [1.38, 4.94, 8.41], [5.5, 7.93, 9.02], [-2.75, 7.93, 9.02], [1.38, 2.42, 9.42], [-1.37, 13.43, 9.42], [-1.38, 9.47, 10.93], [1.38, 6.38, 10.93], [-0.0, 3.96, 11.32], [2.75, 3.97, 11.32], [-4.13, 8.93, 11.88], [4.13, 6.93, 11.88], [-1.38, 9.93, 13.61], [1.38, 5.93, 13.61], [-1.38, 12.77, 13.61], [1.38, 3.09, 13.61], [4.14, 6.96, 15.29], [-4.13, 8.94, 15.33], [0.01, 3.96, 15.91], [2.75, 3.97, 15.9], [1.38, 6.38, 16.31], [-1.41, 9.46, 16.29], [-1.43, 13.5, 17.69], [1.39, 2.38, 17.76], [-0.04, 7.98, 18.17], [2.79, 7.98, 18.17], [1.38, 4.89, 19.06], [-1.35, 10.94, 18.67], [-1.38, 6.08, 6.81], [1.38, 9.77, 6.81], [4.13, 8.86, 6.72], [-4.13, 7.0, 6.71], [-1.38, 2.99, 8.41], [1.38, 12.87, 8.41], [-0.0, 7.93, 9.02], [2.75, 7.93, 9.02], [1.38, 10.35, 9.42], [-1.37, 5.51, 9.42], [4.13, 9.47, 10.93], [-4.13, 6.38, 10.93], [-0.0, 11.89, 11.32], [-2.75, 3.97, 11.32], [1.38, 8.93, 11.88], [-1.38, 6.93, 11.88], [-1.38, 2.0, 13.61], [1.38, 13.86, 13.61], [-1.38, 4.84, 13.61], [1.38, 11.02, 13.61], [-1.39, 6.96, 15.29], [1.38, 8.92, 15.33], [-0.0, 11.89, 15.87], [2.75, 11.89, 15.87], [-4.12, 6.47, 16.28], [4.17, 9.46, 16.3], [-1.33, 5.57, 17.71], [1.38, 10.35, 17.83], [0.01, 15.79, 18.57], [-2.75, 7.87, 18.61], [1.37, 12.92, 18.51], [-1.38, 3.0, 18.68], [3.19, 8.11, 31.69], [-2.31, 3.89, 31.29], [-0.48, 14.42, 30.64], [-0.48, 1.92, 30.44], [-0.48, 4.61, 29.84], [3.19, 7.95, 29.39], [3.19, 10.23, 28.63], [-0.48, 13.42, 28.22], [5.02, 8.13, 27.56], [-0.48, 3.66, 27.31], [3.19, 6.29, 26.7], [3.19, 9.54, 26.32], [-2.31, 3.9, 25.52], [-0.47, 15.04, 25.16], [-0.46, 1.84, 24.52], [-0.46, 5.3, 24.23], [3.22, 7.96, 23.67], [3.17, 11.08, 23.23], [-0.41, 13.32, 22.47], [-0.4, 0.83, 22.02], [-0.5, 3.49, 21.5], [3.38, 6.89, 21.4], [3.25, 9.37, 20.57], [-2.12, 5.24, 20.13], [-4.15, 8.11, 31.69], [1.36, 3.89, 31.29], [-2.31, 6.49, 30.64], [-2.31, 9.85, 30.44], [3.19, 4.61, 29.84], [-4.15, 7.95, 29.39], [1.35, 2.3, 28.63], [-2.31, 5.5, 28.22], [-2.31, 8.13, 27.56], [-2.31, 11.59, 27.31], [-4.15, 6.29, 26.7], [-4.15, 9.54, 26.32], [1.36, 3.9, 25.52], [-2.32, 7.11, 25.16], [-2.33, 9.77, 24.52], [3.17, 5.3, 24.23], [-4.14, 7.92, 23.61], [1.36, 3.3, 23.25], [-2.38, 5.41, 22.48], [-2.4, 8.75, 22.01], [-2.29, 11.41, 21.48], [-4.15, 6.8, 21.2], [-4.19, 9.82, 20.3], [1.37, 7.32, 20.15], [-0.48, 8.11, 31.69], [-0.48, 11.82, 31.29], [1.36, 6.49, 30.64], [1.35, 9.85, 30.44], [1.36, 12.54, 29.84], [-0.48, 7.95, 29.39], [-0.48, 10.23, 28.63], [1.36, 5.5, 28.22], [1.35, 8.13, 27.56], [1.36, 11.59, 27.31], [-0.48, 6.29, 26.7], [-0.48, 9.54, 26.32], [-0.48, 11.83, 25.52], [1.36, 7.11, 25.14], [1.35, 9.77, 24.54], [1.35, 13.19, 24.29], [-0.51, 7.95, 23.66], [-0.46, 11.07, 23.23], [1.36, 5.34, 21.96], [1.36, 8.83, 22.14], [1.35, 11.38, 21.37], [-0.66, 6.89, 21.39], [-0.54, 9.37, 20.56], [-0.67, 13.18, 20.12]], "relaxed_positions_A": [[4.12, 6.08, 6.81], [-4.13, 9.77, 6.81], [-1.37, 8.86, 6.72], [1.37, 7.0, 6.71], [-1.38, 10.91, 8.41], [1.38, 4.94, 8.41], [5.5, 7.93, 9.02], [-2.75, 7.93, 9.02], [1.38, 2.42, 9.42], [-1.37, 13.43, 9.42], [-1.38, 9.47, 10.93], [1.38, 6.38, 10.93], [-0.0, 3.96, 11.32], [2.75, 3.97, 11.32], [-4.13, 8.93, 11.88], [4.13, 6.93, 11.88], [-1.38, 9.93, 13.61], [1.38, 5.93, 13.61], [-1.38, 12.77, 13.61], [1.38, 3.09, 13.61], [4.13, 6.97, 15.27], [-4.13, 8.93, 15.32], [0.0, 3.98, 15.93], [2.75, 3.98, 15.93], [1.37, 6.38, 16.31], [-1.43, 9.46, 16.3], [-1.42, 13.51, 17.7], [1.38, 2.38, 17.76], [-0.05, 7.98, 18.19], [2.8, 7.98, 18.19], [1.37, 4.89, 19.15], [-1.34, 10.95, 18.68], [-1.38, 6.08, 6.81], [1.38, 9.77, 6.81], [4.13, 8.86, 6.72], [-4.13, 7.0, 6.71], [-1.38, 2.99, 8.41], [1.38, 12.87, 8.41], [-0.0, 7.93, 9.02], [2.75, 7.93, 9.02], [1.38, 10.35, 9.42], [-1.37, 5.51, 9.42], [4.13, 9.47, 10.93], [-4.13, 6.38, 10.93], [-0.0, 11.89, 11.32], [-2.75, 3.97, 11.32], [1.38, 8.93, 11.88], [-1.38, 6.93, 11.88], [-1.38, 2.0, 13.61], [1.38, 13.86, 13.61], [-1.38, 4.84, 13.61], [1.38, 11.02, 13.61], [-1.38, 6.97, 15.27], [1.37, 8.92, 15.34], [-0.01, 11.88, 15.89], [2.75, 11.88, 15.89], [-4.13, 6.44, 16.28], [4.18, 9.46, 16.3], [-1.33, 5.58, 17.7], [1.37, 10.38, 17.86], [0.02, 15.79, 18.57], [-2.77, 7.86, 18.58], [1.37, 12.95, 18.54], [-1.41, 3.02, 18.69], [3.2, 8.07, 31.79], [-2.3, 3.85, 31.39], [-0.47, 14.38, 30.74], [-0.47, 1.88, 30.54], [-0.47, 4.57, 29.94], [3.2, 7.9, 29.49], [3.2, 10.19, 28.73], [-0.47, 13.38, 28.32], [5.03, 8.09, 27.66], [-0.47, 3.62, 27.41], [3.2, 6.25, 26.8], [3.2, 9.49, 26.42], [-2.3, 3.86, 25.62], [-0.46, 15.01, 25.23], [-0.46, 1.82, 24.6], [-0.46, 5.26, 24.3], [3.22, 7.93, 23.75], [3.18, 11.11, 23.31], [-0.4, 13.33, 22.51], [-0.4, 0.83, 22.06], [-0.5, 3.48, 21.53], [3.37, 6.89, 21.45], [3.27, 9.35, 20.57], [-2.1, 5.25, 20.16], [-4.14, 8.07, 31.79], [1.37, 3.85, 31.39], [-2.3, 6.45, 30.74], [-2.3, 9.81, 30.54], [3.2, 4.57, 29.94], [-4.14, 7.9, 29.49], [1.37, 2.26, 28.73], [-2.3, 5.45, 28.32], [-2.3, 8.09, 27.66], [-2.3, 11.55, 27.41], [-4.14, 6.25, 26.8], [-4.14, 9.49, 26.42], [1.37, 3.86, 25.62], [-2.31, 7.08, 25.23], [-2.31, 9.75, 24.6], [3.2, 5.26, 24.3], [-4.13, 7.91, 23.68], [1.37, 3.26, 23.33], [-2.36, 5.4, 22.52], [-2.37, 8.75, 22.05], [-2.27, 11.41, 21.53], [-4.14, 6.83, 21.24], [-4.15, 9.83, 20.31], [1.37, 7.35, 20.16], [-0.47, 8.07, 31.79], [-0.47, 11.77, 31.39], [1.37, 6.45, 30.74], [1.37, 9.81, 30.54], [1.37, 12.5, 29.94], [-0.47, 7.9, 29.49], [-0.47, 10.19, 28.73], [1.37, 5.45, 28.32], [1.36, 8.09, 27.66], [1.37, 11.55, 27.41], [-0.47, 6.25, 26.8], [-0.47, 9.49, 26.42], [-0.47, 11.79, 25.62], [1.37, 7.07, 25.21], [1.37, 9.75, 24.61], [1.37, 13.18, 24.36], [-0.49, 7.93, 23.74], [-0.45, 11.11, 23.31], [1.37, 5.29, 22.06], [1.37, 8.83, 22.16], [1.37, 11.43, 21.41], [-0.64, 6.89, 21.45], [-0.54, 9.34, 20.57], [-0.66, 13.18, 20.16]], "largest_force_eV_per_A": 0.03}, "notes_on_the_results": {"warnings": ["The joined cell has rearranged, moving an atom of Si in TiSi₂ by 2.3 Å, and another search could end elsewhere."]}, "run_times": ["structure search with the learned potential PET-MAD and D3 (136 atoms): 228 s on 16 vCPUs (AMD EPYC).", "r²SCAN+rVV10 relaxation of a slab in our DFT code, 7 runs (64 to 136 atoms): 82 to 507 s each on 16 vCPUs (AMD EPYC).", "r²SCAN+rVV10 single point of a slab in our DFT code, 7 runs (64 to 136 atoms): 64 to 395 s each on 16 vCPUs (AMD EPYC)."]}